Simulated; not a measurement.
{"formula": "Sr3PtO6", "space_group": "R-3", "property": "lattice thermal conductivity", "of": {"temperature_K": 600}, "method": {"name": "the phonons' Boltzmann equation with three-phonon, four-phonon and isotope scattering but none by electrons or spins, and wave-like tunnelling between branches, on forces from r²SCAN", "program": "The DFT code, phono3py 4.13 and FourPhonon 1.3, with our own scripts for the force constants", "known_error": "In our test on six metals, against the lattice's part in published calculations that have the electrons' scattering, three came within 15% and three were about 2 to 4 times too high, and four carbides and nitrides that we checked for their high values were 4 to 9 times too high."}, "notes": ["The crystal is taken as perfectly ordered, and any mixing of its elements on one kind of site, as in a solid solution, would usually lower the conductivity, and greatly if their masses differ widely.", "The conductivity is a mean over directions, for the perfect lattice as it is at 0 K, whether or not that survives to this temperature.", "The force constants were fitted to the forces in 70 randomly displaced supercells, without the long-range forces of Born charges, which need a gap.", "The forces are those of the ferromagnetic state that was calculated, at 0 K. Heat that the spins carry is left out, and so is their scattering of phonons. That scattering would lower the lattice's part, above all where the spins are disordered.", "In r²SCAN the crystal has no gap, or one of under 0.1 eV. Heat that electrons carry, which is most of a good metal's, is left out, and so is their scattering of phonons. In our test, InAs, InSb and black phosphorus, whose calculated gaps are under 0.1 eV, came within 13% of their measured conductivities. Cu, TiC and θ-TaN came within 15% of the lattice's part in published calculations that have that scattering, but W was 4 times as high. Al was about 2 to 3.5 times as high as published even without it. TiN, HfN, TaC and NbC, which were checked for their high values, were 4 to 9 times as high as published lattice parts.", "The strongest bonds set the cubic forces' share, which says little of a loosely held atom.", "The carriers' medians are weighted by the heat that each mode carries, and that of the free path needn't be the product of the other two. These medians follow whichever modes still carry the heat, so more scattering can raise them.", "Branches are counted from the lowest at each wavevector.", "The phonons' mesh has 375 wavevectors, and a listed mode's share of the heat is that of all its equivalent wavevectors together. The modes nearest Γ also stand for the longer waves that the mesh misses, so their shares, and those of the lowest frequencies, depend on the mesh.", "Tunnelling between branches is in the conductivity, and is left out of the shares of the heat and of the medians.", "An element's sites are numbered in the order in which the structure lists them.", "The heat capacity and the diffusivity too are the vibrations' alone.", "The supercells' electrons are smeared by 0.2 eV, which weakens any anomaly that comes from the Fermi surface.", "Wavevectors q are in the reciprocal axes of the conventional cell.", "The values leave out spin–orbit coupling.", "The remaining notes are on the crystal's structure and ground state.", "Without a U, r²SCAN can turn an insulating oxide or halide with moments into a metal.", "The magnetic orders were compared without spin–orbit coupling, which is strong on Pt, and can change which is lowest.", "r²SCAN can give a metal moments that are too large, or that the real one lacks, and can choose the wrong order."], "caution": "Some of these results are doubtful; see the notes after them.", "values": {"conductivity_W_per_m_K": 2.6, "conductivity_by_axis_W_per_m_K": {"a": 2.9, "b": 2.9, "c": 2.1}, "isotopically_pure_conductivity_W_per_m_K": 2.6, "conductivity_in_100_nm_grains_W_per_m_K": 1.9, "conductivity_by_axis_within_one_100_nm_grain_W_per_m_K": {"a": 2.1, "b": 2.1, "c": 1.6}, "frequency_below_which_heat_is_carried_in_100_nm_grains_cm-1": {"50%": 50, "90%": 142}, "percent_of_heat_by_the_lowest_three_branches_in_100_nm_grains": 71, "lattice_thermal_diffusivity_mm2_per_s": 1.1, "isochoric_heat_capacity_MJ_per_m3_K": 2.46, "heat_carriers": {"median_free_path_nm": 27, "median_speed_km_per_s": 2.4, "median_lifetime_ps": 10, "percent_of_heat_capacity_that_carries_half_the_heat": 0.47}, "frequency_below_which_heat_is_carried_cm-1": {"50%": 44, "90%": 116}, "percent_of_heat_by_frequency_cm-1": {"0 to 20": 8, "20 to 40": 31, "40 to 60": 31, "60 to 80": 12, "80 to 100": 6, "100 to 120": 3, "120 to 140": 2, "140 to 160": 2, "160 to 180": 1, "over 180": 4}, "percent_of_heat_by_branch": {"1": 22, "2": 30, "3": 28, "4": 2, "5": 2, "6": 2, "7 to 60": 14}, "modes_that_carry_the_most_heat": [{"branch": 3, "at": "q = (1/5, 0, 0)", "equivalent_wavevectors": 6, "frequency_cm-1": 40, "speed_km_per_s": 5.0, "lifetime_ps": 19, "percent_of_heat": 8.7}, {"branch": 2, "at": "q = (1/5, 0, 0)", "equivalent_wavevectors": 6, "frequency_cm-1": 22, "speed_km_per_s": 2.7, "lifetime_ps": 46, "percent_of_heat": 6.4}, {"branch": 1, "at": "q = (1/5, 0, 0)", "equivalent_wavevectors": 6, "frequency_cm-1": 17, "speed_km_per_s": 2.2, "lifetime_ps": 51, "percent_of_heat": 4.4}, {"branch": 3, "at": "q = (0, 1/5, 1/5)", "equivalent_wavevectors": 6, "frequency_cm-1": 47, "speed_km_per_s": 4.7, "lifetime_ps": 13, "percent_of_heat": 4.3}, {"branch": 2, "at": "q = (1/5, 0, 1/5)", "equivalent_wavevectors": 6, "frequency_cm-1": 25, "speed_km_per_s": 2.6, "lifetime_ps": 35, "percent_of_heat": 3.5}, {"branch": 3, "at": "q = (1/5, 0, 1/5)", "equivalent_wavevectors": 6, "frequency_cm-1": 47, "speed_km_per_s": 4.7, "lifetime_ps": 10, "percent_of_heat": 3.4}, {"branch": 2, "at": "q = (0, 1/5, 1/5)", "equivalent_wavevectors": 6, "frequency_cm-1": 25, "speed_km_per_s": 2.7, "lifetime_ps": 26, "percent_of_heat": 2.8}, {"branch": 3, "at": "q = (0, 0, 1/5)", "equivalent_wavevectors": 2, "frequency_cm-1": 26, "speed_km_per_s": 4.3, "lifetime_ps": 29, "percent_of_heat": 2.5}], "heat_capacity_weighted_anharmonic_linewidth_percent_of_frequency": 4.6, "cubic_forces_at_classical_thermal_displacements_percent_of_harmonic": 22, "four_phonon_percent_of_heat_carrying_phonons_scattering": 8, "tunnelling_percent_of_conductivity": 16}, "structure": {"cell": {"a": 9.88, "c": 11.34}, "sites": [["Sr", "18f", 0.0409, 0.2696, 0.2014], ["Pt", "3a", 0, 0, 0], ["Pt", "3b", 0, 0, 0.5], ["O", "18f", 0.0266, 0.175, 0.9006], ["O", "18f", 0.0264, 0.1779, 0.405]], "relaxed_in": "r²SCAN", "starting_structure": "a calculated one from the Alexandria database"}, "ground_state": {"method": "r²SCAN", "program": "dft", "energy_above_hull_meV_per_atom": 63, "magnetic_order": "ferromagnetic"}, "notes_on_the_results": {"notes": ["Its phonons live so long that scattering by electrons, which is left out, may well dominate. So the conductivity may be several times too high, and fall too fast with temperature.", "The conductivity would be 7% higher without four-phonon scattering, and unchanged in the relaxation-time approximation.", "Our own correction for the longest sound waves, which phono3py's mesh samples poorly, gives 15% of the conductivity.", "The grains' walls are taken to scatter every phonon. The conductivity in grains includes 0.42 W/(m K) of tunnelling, which was calculated again with the walls' scattering added to the modes' widths. The values by axis within one grain include tunnelling.", "Tunnelling isn't calculated again for the mean values without four-phonon scattering and with one isotope of each element, but is held at 0.42 W/(m K).", "By the fitted force constants, the lowest optical mode at Γ is 82 cm⁻¹, with 44% of its kinetic energy on Pt (29% on Pt1 and 15% on Pt2), 41% on Sr and 15% on O (10% on O1); and the lowest mode of the waves that double the cell, at q = (1/2, 0, 1/2), is 49 cm⁻¹, with 53% of its kinetic energy on Sr, 32% on Pt (32% on Pt2) and 15% on O (13% on O2). A mode can be low because its atoms are heavy, so these shares needn't show which atom is held most loosely.", "At 600 K its phonons are strongly damped. Heat then also shifts their frequencies, which is left out, and can change the value by a third or more.", "A separate calculation of its harmonic spectrum, by frozen waves, found no imaginary mode at its own wavevectors.", "The remaining notes are on the crystal's structure and ground state.", "Spin–orbit coupling takes the ground state's density of states at the Fermi level from 0.61 to 0.30 per eV per atom. So large a change may come from a sharp peak, and is then unreliable.", "By the formula's charges, its Pt has four 5d electrons, and in an octahedron spin–orbit coupling usually leaves such an ion with no moment (J = 0). So the real crystal may well have no moments on Pt, and no order of them. In our tests K₂OsBr₆ and Ba₂YIrO₆ kept their moments even with the coupling, though both are really non-magnetic (Warzanowski et al., doi:10.1103/PhysRevB.108.125120, 2023; and Hammerath et al., arXiv:1707.06027, 2017)."]}, "run_times": {"this_property": ["Drawing of randomly displaced supercells: 2 s on 4 vCPUs (AMD EPYC).", "r²SCAN single point, 74 runs (spin-polarised): from 39 s (60 atoms, 18 k-points) to 5.3 min (100 atoms, 36 k-points) on 16 vCPUs (AMD EPYC), summing to 2.2 h.", "phono3py and FourPhonon, phonon Boltzmann transport with three-phonon scattering and randomly sampled four-phonon processes, after a fit of force constants to given forces (20 atoms, 375 three-phonon q-points): 6.2 min on 16 vCPUs (AMD EPYC).", "Together these used 38 vCPU-hours."]}}